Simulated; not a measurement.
{"formula": "Mg6CrO8", "space_group": "Fm-3m", "property": "electric field gradients and quadrupole couplings", "method": {"name": "r²SCAN+U (U = 1 eV on Cr)", "program": "dft", "known_error": "In our tests on 74 crystals, none a known magnet or with a U, 83 quadrupole couplings lay typically 10% from the measured ones, but small ones can be far off, and in four salts with nearly degenerate d orbitals Fe's Mössbauer splittings were mostly 1.6 to 3 times too large."}, "notes": ["The gradients are for atoms at rest. Vzz is the tensor's principal value of largest size. A coupling is the size of eQVzz/h, for the isotope's tabulated quadrupole moment Q (Stone, IAEA, INDC(NDS)-0833, 2021). A site's number counts its element's sites in the structure's order.", "The remaining notes are on the crystal's structure and ground state.", "r²SCAN+U can choose the wrong magnetic order, or give one to a crystal that really has none."], "caution": "The crystal's structure or ground state is in some doubt; see the notes after the results.", "structure": {"cell": {"a": 8.378}, "sites": [["Mg", "24d", 0, 0.25, 0.25], ["Cr", "4a", 0, 0, 0], ["O", "8c", 0.25, 0.25, 0.25], ["O", "24e", 0.2294, 0, 0]], "relaxed_in": "r²SCAN+U (U = 1 eV on Cr)", "starting_structure": "a calculated one from the Alexandria database"}, "values": {"sites": {"Mg": {"Vzz_1e21_V_per_m2": 0.55, "asymmetry": 0.07, "Vzz_axis": "along ⟨110⟩", "isotope": "25Mg", "quadrupole_coupling_size_MHz": 2.67, "highest_NQR_line_MHz": 0.8}, "Cr": {"Vzz_1e21_V_per_m2": 10.9, "asymmetry": 0.0, "isotope": "53Cr", "quadrupole_coupling_size_MHz": 39.6, "highest_NQR_line_MHz": 19.8}, "O1": {"Vzz_1e21_V_per_m2": 0.33, "asymmetry": 0.0, "isotope": "17O", "quadrupole_coupling_size_MHz": 0.204, "highest_NQR_line_MHz": 0.061}, "O2": {"Vzz_1e21_V_per_m2": 2.56, "asymmetry": 0.8, "isotope": "17O", "quadrupole_coupling_size_MHz": 1.58, "highest_NQR_line_MHz": 0.433}}}, "ground_state": {"method": "r²SCAN+U", "program": "dft", "energy_above_hull_meV_per_atom": 26, "magnetic_order": "ferromagnetic", "kind_of_order_is_decided_in_this_method": false}, "notes_on_the_results": {"notes": ["Among the atoms of Mg, Vzz lies along 6 different directions.", "The gradients are those of the magnetic state, whose order, uneven filling of the orbitals or slight distortion can give a site a gradient or an asymmetry that the structure's symmetry forbids. Where it makes a site's atoms differ, the largest is given. Vzz runs from +0.48 to +0.55 at Mg. An NQR line leaves out the hyperfine field of that order, which would split it.", "The remaining notes are on the crystal's structure and ground state.", "The magnetic order is undecided, since the lowest states are too close to rank with confidence.", "The gap depends on the order: in r²SCAN+U and on the same k-points, another state, with opposed spins and no net moment, has a gap that is 0.12 eV wider.", "The electrons with a U may settle in several states, and this is the lowest that a search found in this cell.", "In our tests on oxides of tetravalent or pentavalent Cr, so narrow a gap in r²SCAN with a U was typically a quarter of HSE06's. So it may be several times too narrow, though the only one that we could set against measurement was too wide."]}, "run_times": {"this_property": ["r²SCAN+U single point with electric field gradients (15 atoms, 400 k-points, spin-polarised): 13 s on 16 vCPUs (AMD EPYC)."]}}